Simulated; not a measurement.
{"formula": "Ca7NbSi4O17F", "space_group": "Pc", "property": "point defect", "of": {"defect": "O on F's site"}, "method": {"name": "HSE06 supercell at one k-point, with the atoms held where r²SCAN left them after a search in PBEsol, and corrected for its size", "program": "VASP 6.6.1, with our DFT code for the band gap and the permittivities, and pydefect 0.10.1 for the correction"}, "notes": ["Only the nearest neighbours are listed, so longer bonds may be left out.", "The remaining notes are on the crystal's structure and ground state.", "In a wide-gap oxide of Ti, V, Nb, Ta, Mo or W, the gap in r²SCAN is typically 0 to 15% below the measured edge of absorption, by our tests."], "caution": "Some of these results are doubtful; see the notes after them.", "structure": {"cell": {"a": 7.382, "b": 10.436, "c": 10.824, "beta": 109.7}, "sites": [["Ca", "2a", 0, 0.1197, 0], ["Ca", "2a", 0.1358, 0.3345, 0.7345], ["Ca", "2a", 0.2054, 0.1479, 0.3773], ["Ca", "2a", 0.3299, 0.3643, 0.152], ["Ca", "2a", 0.5132, 0.1294, 0.9783], ["Ca", "2a", 0.647, 0.3466, 0.7478], ["Ca", "2a", 0.7135, 0.1677, 0.3908], ["Nb", "2a", 0.8258, 0.3603, 0.1271], ["Si", "2a", 0.0321, 0.4321, 0.4495], ["Si", "2a", 0.3347, 0.0535, 0.6924], ["Si", "2a", 0.4492, 0.4458, 0.4323], ["Si", "2a", 0.8959, 0.0581, 0.7018], ["O", "2a", 0.0158, 0.2805, 0.4687], ["O", "2a", 0.0565, 0.2629, 0.1862], ["O", "2a", 0.1131, 0.0306, 0.6942], ["O", "2a", 0.2602, 0.4733, 0.4776], ["O", "2a", 0.3155, 0.002, 0.5481], ["O", "2a", 0.3912, 0.2021, 0.727], ["O", "2a", 0.4181, 0.4694, 0.8011], ["O", "2a", 0.4561, 0.0348, 0.3138], ["O", "2a", 0.4541, 0.2974, 0.3941], ["O", "2a", 0.6244, 0.4877, 0.5627], ["O", "2a", 0.6418, 0.271, 0.1788], ["O", "2a", 0.7518, 0.2797, 0.9635], ["O", "2a", 0.7622, 0.0058, 0.5608], ["O", "2a", 0.8745, 0.2091, 0.7253], ["O", "2a", 0.9067, 0.4871, 0.3052], ["O", "2a", 0.9031, 0.0236, 0.3302], ["O", "2a", 1.0053, 0.4953, 0.0756], ["F", "2a", 0.233, 0.2528, 0.9564]], "relaxed_in": "r²SCAN", "starting_structure": "a measured one from the Crystallography Open Database"}, "values": {"host_band_gap_eV": 5.59, "stable_charges": [1, 0, -1], "transition_levels": [{"charges": "+1/0", "above_valence_band_eV": 1.32, "below_conduction_band_eV": 4.26}, {"charges": "0/-1", "above_valence_band_eV": 1.73, "below_conduction_band_eV": 3.86}]}, "ground_state": {"method": "r²SCAN", "program": "our DFT code", "energy_above_hull_meV_per_atom": 0, "magnetic_order": "none"}, "notes_on_the_results": {"notes": ["Charges from +1 to −1 were calculated, in a supercell of 120 atoms whose images lie 10.9 Å apart. There, at one mean-value k-point, away from Γ, VASP relaxed about 15 defect structures with PBEsol, and then, with r²SCAN, the best at each charge that the defect held. A relaxation stops, often at its first step in the second functional, once it is predicted to gain under 4 meV more in the first or 8 meV in the second, and that gain is counted. One that runs out of steps may have up to 50 meV left. The size correction (after Kumagai and Oba) uses a static permittivity of 9.5 to 13.3 by axis.", "VASP then ran HSE06 on three of the defect's structures and on the perfect cell, with the atoms held. Those are the states that were stable in r²SCAN or might become so, and the hybrid hasn't tested any other charge. The valence-band top is the perfect cell's highest level, moved by r²SCAN's step from its k-point to the true top, and the gap of 5.6 eV is HSE06's by our DFT code.", "As the Fermi level rises through the gap, the defect's charge goes from +1 to 0, then −1. (+1/0) lies 1.32 eV above the valence-band top and 4.26 eV below the conduction-band bottom. (0/−1) lies 1.73 eV above the valence-band top and 3.86 eV below the conduction-band bottom.", "Counting from the valence-band top, the study from r²SCAN's energies, in the same gap, has (+1/0) at 1.05 eV; (0/−1) at 1.70 eV.", "At a charge of −1, it has 4 Ca at 2.21 to 2.27 Å, where F had 4 Ca at 2.31 to 2.42 Å. At a charge of 0, with one unpaired electron and 88% of the atoms' spin on one O, it has 4 Ca at 2.33 to 2.47 Å and 2 O at 2.66 to 2.81 Å, where F had 4 Ca at 2.31 to 2.42 Å and 2 O at 2.83 to 2.87 Å. At a charge of +1, it has 1 O at 1.49 Å and 3 Ca at 2.28 to 2.46 Å, where F had 4 Ca at 2.31 to 2.42 Å (of which 1 Ca is now 3.73 Å away), and lies 1.3 Å off the site.", "At a charge of +1 at least one starting structure didn't settle, or rearranged the whole cell, and is left out.", "In the study in r²SCAN, the last hole at a charge of +1 is bound hardly more deeply, if at all, than one that traps itself in the perfect crystal, which gains 1.06 eV with its self-interaction avoided. So it may belong or pass to the host, and that charge may not be stable. In such a compound of Nb, HSE06's gap may be too wide as well as too narrow, and the levels' depths err with it.", "At positive charges the search also started with this O bonded to a neighbouring atom. Where that left a charge with several likely forms, r²SCAN relaxed each, and chose among them. A lower form that none of the starts leads to isn't ruled out."], "on_the_method": {"known_error": "This sort of defect wasn't checked systematically, but donors' levels deeper than 0.1 eV were 0.3 eV from measured ones on average, and anion vacancies' 0.5 eV."}}, "run_times": {"this_property": ["Our DFT code, r²SCAN single point (60 atoms, 20 k-points): 20 s on 16 vCPUs (AMD EPYC).", "Our DFT code, HSE06 single point with band energies (60 atoms, 6 k-points, bands at 3 k-points): 11 min on 16 vCPUs (AMD EPYC).", "Our DFT code, r²SCAN single point with band energies (60 atoms, 36 k-points, bands at 4 k-points): 36 s on 16 vCPUs (AMD EPYC).", "Our DFT code, r²SCAN DFPT Γ-point phonons, permittivity and Born charges with their ground state (60 atoms, 20 k-points, further k-points of its own for the field's response): 9.6 min on 16 vCPUs (AMD EPYC).", "pydefect, finite-size charge corrections, 16 runs: 2 to 4 s each on 4 vCPUs, summing to 44 s.", "Its runs, timed or not, include those on the perfect crystal, and the semilocal search for the defect's structures."]}}